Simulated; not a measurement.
{"formula": "K2Mg2Se2S", "space_group": "C2/m", "property": "electric field gradients and quadrupole couplings", "method": {"name": "r²SCAN+rVV10", "program": "dft", "known_error": "In our tests on 74 crystals, 83 quadrupole couplings of various elements lay typically 10% from the measured ones, and within 25% four times in five, though small ones can be far off."}, "notes": ["The gradients are for atoms at rest. Vzz is the tensor's principal value of largest size. A coupling is the size of eQVzz/h, for the isotope's tabulated quadrupole moment Q (Stone, IAEA, INDC(NDS)-0833, 2021).", "The remaining notes are on the crystal's structure and ground state.", "The gap in r²SCAN+rVV10 is typically 20 to 30% too narrow, by our tests."], "structure": {"cell": {"a": 13.795, "b": 4.214, "c": 7.836, "beta": 122.32}, "sites": [["K", "4i", 0.4356, 0, 0.6634], ["Mg", "4i", 0.1891, 0, 0.0728], ["Se", "4i", 0.1901, 0, 0.7381], ["S", "2a", 0, 0, 0]], "relaxed_in": "r²SCAN+rVV10", "starting_structure": "a calculated one from the Alexandria database"}, "values": {"sites": {"K": {"Vzz_1e21_V_per_m2": 2.7, "asymmetry": 0.19, "isotope": "39K", "quadrupole_coupling_size_MHz": 3.93, "highest_NQR_line_MHz": 1.98}, "Mg": {"Vzz_1e21_V_per_m2": -1.07, "asymmetry": 0.52, "Vzz_axis": "towards a neighbouring S", "isotope": "25Mg", "quadrupole_coupling_size_MHz": 5.16, "highest_NQR_line_MHz": 1.48}, "Se": {"Vzz_1e21_V_per_m2": -4.11, "asymmetry": 0.44}, "S": {"Vzz_1e21_V_per_m2": 4.68, "asymmetry": 0.45, "isotope": "33S", "quadrupole_coupling_size_MHz": 7.85, "highest_NQR_line_MHz": 4.05}}}, "ground_state": {"method": "r²SCAN+rVV10", "program": "dft", "energy_above_hull_meV_per_atom": 20, "magnetic_order": "none"}, "run_times": {"this_property": ["r²SCAN+rVV10 single point with electric field gradients (7 atoms, 225 k-points): 23 s on 4 vCPUs (Intel Xeon)."]}}